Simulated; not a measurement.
{"formula": "Fe3GeTe2", "space_group": "P6_3/mmc", "property": "magnetocrystalline anisotropy and orbital moments", "method": {"name": "r²SCAN with spin–orbit coupling, in the projected form, by second variation, summed by tetrahedra", "program": "dft", "known_error": "On 20 ferromagnetic metals in our tests, given their measured structures and orders, it had the measured easy direction for 16 and the anisotropy constant within a factor of two for 10, but another order can reverse its sign. r²SCAN has no unique form for spins that can tilt. On 60 random magnets with small cells, in the DFT code but with smearing, older PAW data and coarser k-meshes, the spin–orbit part in its multicollinear form, which we trust less, differed from the projected form's by a median of 21%, and had the other sign for 6. In the projected form, second variation came within 10% of self-consistent runs for 56 of the 58 of those that had both."}, "notes": ["The anisotropy is for 0 K, and includes the dipolar energy. We haven't tested the orbital moments against measurements.", "An element's sites are numbered as they come in the structure.", "The remaining notes are on the crystal's structure and ground state.", "r²SCAN+rVV10 can give a metal moments that are too large, or that the real one lacks, and can choose the wrong order."], "caution": "Some of these results are doubtful; see the notes after them.", "structure": {"cell": {"a": 4.033, "c": 16.561}, "sites": [["Fe", "2c", "1/3", "2/3", 0.25], ["Fe", "4e", 0, 0, 0.1768], ["Ge", "2d", "1/3", "2/3", 0.75], ["Te", "4f", "1/3", "2/3", 0.0925]], "relaxed_in": "r²SCAN+rVV10", "starting_structure": "a calculated one from the Materials Cloud three-dimensional crystals database, as copied in the data set Massive Atomic Diversity"}, "values": {"anisotropy_constant_MJ_per_m3": -0.21, "anisotropy_energy_meV_per_magnetic_atom": -0.05, "easy_plane_at_right_angles_to": "c", "direction_is_clear_of_the_k_point_error": false, "spin_magnetisation_T": 0.7, "orbital_moments_μB": {"spins along c": {"Fe1": 0.064, "Fe2": 0.066, "Ge": -0.005, "Te": 0.045}, "spins along a": {"Fe1": 0.054, "Fe2": 0.08, "Ge": -0.006, "Te": 0.019}}}, "measured": ["Measured: saturation moment per atom 0.7391 μB (2 K, vibrating-sample magnetometry)."], "ground_state": {"method": "r²SCAN+rVV10", "program": "dft", "energy_above_hull_meV_per_atom": 18, "magnetic_order": "ferromagnetic"}, "notes_on_the_results": {"notes": ["Spin–orbit coupling is added to the collinear state by second variation. In r²SCAN the spin moments within atomic spheres are Fe1 1.95, Fe2 2.77, Ge −0.11, Te −0.09 μB.", "The spins come out lying in the plane at right angles to c. Along c they cost 0.050 meV per magnetic atom more, so K = −0.206 MJ/m³, to within about 0.218 from the k-points and how they are summed. K is too near its error, so which direction is easier isn't settled.", "In meV per magnetic atom, the energy along a less that along c is made of +0.075 from spin–orbit coupling in second variation with smearing, −0.106 from removing the smearing and −0.019 from the dipolar fields between the atoms (without a sample's shape). Half the change in each element's spin–orbit energy is Fe −0.123, Ge −0.043, Te +0.338. That splits what two elements cause together equally between them, and would add up to the first part if second order were exact. Here the shares add up to +0.173, which is far from it, so they are at best a rough guide to which element causes the anisotropy.", "Orbital moments are means over a site's atoms, projected on orthogonalised (Löwdin) atomic orbitals, in second variation, and positive where parallel to the atom's spin.", "The anisotropy field 2|K|/M would be 0.74 T, but no field, magnetic hardness or energy product is given as a value, since K's sign isn't settled.", "The elements' parts add up to far more than the first part, as second order isn't enough, so second variation may be far off a self-consistent result.", "The dipolar part is summed over the spin density of the run without spin–orbit coupling. It leaves out each atom's field on itself, taking an atom to be all the points that lie nearest to it.", "In its projected form, r²SCAN sees the spin density only along the direction that is being tested, so a tilt of the spins away from that direction has no exchange field.", "By the DFT code's own check, second variation's spin–orbit part may be off even in sign, through terms of higher order in the coupling or too coarse a k-mesh.", "The finest k-mesh has 6,561 points. The directions' energies are summed on it by tetrahedra, which have no smearing but converge more slowly with the k-mesh. The density, the spin and orbital moments and the elements' shares have a Gaussian smearing of 0.1 eV. The PAW data and the cutoff, of 561 eV, are the defaults of the DFT code."]}, "run_times": {"this_property": ["r²SCAN single point (12 atoms, 243 k-points, spin-polarised): 36 s on 4 vCPUs (Intel Xeon).", "NumPy and SciPy, dipolar sum over the spin density: 10 s on 4 vCPUs (Intel Xeon).", "r²SCAN single point with force-theorem magnetic anisotropy, continued from the converged state, 2 runs (12 atoms, 243 k-points, spin-polarised): 4.2 min (1,944-point k-mesh for the non-self-consistent bands) and 7.5 min (6,561-point k-mesh for the non-self-consistent bands) on 4 vCPUs (Intel Xeon).", "Together these used 50 vCPU-minutes."]}}